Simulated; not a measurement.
{"pair": "Sr–Mo", "atomic_numbers": [38, 42], "series": ["Short-range repulsion between Sr and another atom", "Short-range repulsion between Mo and another atom"], "about": "The energy of two neutral atoms as they're pushed together, over that of the separate atoms in the same method. It sets how an ion scatters and slows in plasma etching, sputtering and implantation. Each value is that of the lowest electronic state found with the nuclei at rest. A real collision can be too fast to stay in that state, and can eject electrons, and in a solid the neighbours change the last few eV.", "method": "All-electron calculations in PySCF, spin-unrestricted, with scalar relativity (spin-free X2C), Gaussian nuclei, density fitting and no spin–orbit coupling. The basis is Dyall's uncontracted all-electron triple-zeta one, to which we added even-tempered diffuse functions, and d and f functions in its gaps. It has no counterpoise correction. Of the functionals, r²SCAN is the main one, and only ωB97M-V has a term for dispersion.", "search": "At each distance r²SCAN searched the spins and the numbers of filled σ, π, δ and φ orbitals, in the like double-zeta basis, with real orbitals and the symmetry C2v. It moved one electron at a time, tried the neighbouring distances' configurations and orbitals, and tried opposite spins on the two atoms. The other methods ranked up to twelve of its configurations within 2 eV of its lowest, in that basis. Its own lowest few and each of theirs were then run in the triple-zeta basis, where each method gives its lowest. They all start from r²SCAN's orbitals, so they can miss a state that it puts higher or lacks, as where Hartree–Fock would part the two spins further, or slide into another of the same symmetry. No solution's stability was tested, so one may be a saddle point, and too high. For each free atom, up to eight within 2 eV were run in every method. A d-block atom was also run from every high-spin filling of its s and d orbitals, and of their hybrids. Under about 100 eV, Hartree–Fock then made a like search of its own for the pair, and gives the lower of its two results. MP2 and CCSD(T) weren't run on that search's states.", "correlated_methods": "CCSD(T) is unrestricted MP2 in the triple-zeta basis, plus the difference between CCSD(T) and MP2 in the double-zeta one, without its highest empty orbitals. For the pair it's the lowest over the configurations that are lowest in r²SCAN, ωB97M-V or MP2. A run with an amplitude over 0.6 has broken down, and isn't counted, for the pair or for an atom. CCSD(T) also needs the same Hartree–Fock determinant in both bases. So under 100 eV it isn't given where a jump in the difference between their MP2 correlation energies suggests otherwise, as at about 0.2% of points. MP2 and CCSD(T) correlate the outer 34 of the 80 electrons, and are given only at distances where a gap still lies between those and the rest. In MP2 tests of four heavy pairs that freeze shallow shells, that raised the repulsion by up to 4% at 20 to 110 eV, and by up to 16% at a few eV.", "formulas": "ZBL, Kr–C and Molière aren't calculations of this pair. They're the general screened Coulomb formulas that simulators of sputtering and implantation use, with the last two on Firsov's screening length, as in SDTrimSP's manual (Mutzke et al., report IPP 2019-02).", "numerical_checks": "A sample of 89 pairs was searched again, about twice as widely. Atoms with open d shells are the hardest to search, and there is one such atom in 39 of those pairs, and two in 14. Of the sample's 1845 distances, the second search was over 0.05 eV lower at 5 (at worst by 0.08 eV, for Mg–La at 2.2 Å, or 4% of its energy of 2.11 eV), and the first at 4 (at worst by 0.12 eV, for Br–Zr at 2 Å, or 7.1% of its energy of -1.67 eV). At 24 test geometries of 12 pairs, a much finer grid, exact integrals on the same density, and dropping fewer nearly dependent functions each moved r²SCAN's repulsion by at most 0.004 eV, and at most 0.7%.", "lab_check": "This sort of pair hasn't been checked against measurements, which we have only for pairs of noble gases. Pairs of noble gases missed our check against 26 curves of 14 pairs, which were fitted to the scattering of fast beams between 1954 and 1974, and mostly come from one review (Leonas, Sov. Phys. Usp. 15, 266 (1973)). At the middles of those curves, from 0.4 to 78 eV, r²SCAN's closest approach is off by a mean 5.4% (the mark was 5%, the signed mean is +3.7% and the worst 13%), CCSD(T)'s by 5.4% and the ZBL formula's by 9.7%. In its changes between pairs, of a mean 0.61 Å, r²SCAN is off by 21% (the mark was a third), with the right sign in 219 of the 222 over 0.1 Å.", "doubts": ["Some of these results are doubtful; see the notes after them."], "free_atoms_in_r²SCAN": {"Sr": {"spin": 0, "highest_filled_level_eV": -3.58}, "Mo": {"spin": 6, "highest_filled_level_eV": -4.82}}, "energies_eV": [{"distance_Å": 0.3, "r²SCAN": 9804.8, "LDA": 9779.8, "PBE0": 9799.1, "ωB97M-V": 9804.9, "Hartree–Fock": 9820.7, "ZBL": 9946.4, "Kr–C": 9568.0, "Molière": 10102.2}, {"distance_Å": 0.35, "r²SCAN": 6578.8, "LDA": 6558.9, "PBE0": 6574.6, "ωB97M-V": 6579.4, "Hartree–Fock": 6591.6, "ZBL": 6675.6, "Kr–C": 6423.2, "Molière": 7087.4}, {"distance_Å": 0.4, "r²SCAN": 4656.3, "LDA": 4639.6, "PBE0": 4653.1, "ωB97M-V": 4657.0, "Hartree–Fock": 4668.7, "MP2": 4663.6, "CCSD(T)": 4664.9, "ZBL": 4636.4, "Kr–C": 4451.3, "Molière": 5129.1}, {"distance_Å": 0.45, "r²SCAN": 3336.0, "LDA": 3322.8, "PBE0": 3333.8, "ωB97M-V": 3336.2, "Hartree–Fock": 3347.3, "MP2": 3340.0, "CCSD(T)": 3341.8, "ZBL": 3309.8, "Kr–C": 3164.9, "Molière": 3795.0}, {"distance_Å": 0.5, "r²SCAN": 2380.1, "LDA": 2369.5, "PBE0": 2378.4, "ωB97M-V": 2380.2, "Hartree–Fock": 2388.2, "MP2": 2381.8, "CCSD(T)": 2383.4, "ZBL": 2416.1, "Kr–C": 2298.6, "Molière": 2854.1}, {"distance_Å": 0.6, "r²SCAN": 1309.8, "LDA": 1302.0, "PBE0": 1309.0, "ωB97M-V": 1310.0, "Hartree–Fock": 1317.0, "MP2": 1310.4, "CCSD(T)": 1311.9, "ZBL": 1356.5, "Kr–C": 1276.1, "Molière": 1670.9}, {"distance_Å": 0.7, "r²SCAN": 786.1, "LDA": 779.8, "PBE0": 785.6, "ωB97M-V": 786.4, "Hartree–Fock": 793.3, "MP2": 786.5, "CCSD(T)": 788.0, "ZBL": 802.6, "Kr–C": 746.8, "Molière": 1009.8}, {"distance_Å": 0.8, "r²SCAN": 492.5, "LDA": 487.0, "PBE0": 492.1, "ωB97M-V": 492.7, "Hartree–Fock": 499.8, "MP2": 492.7, "CCSD(T)": 494.3, "ZBL": 493.8, "Kr–C": 454.4, "Molière": 623.7}, {"distance_Å": 0.9, "r²SCAN": 311.8, "LDA": 307.0, "PBE0": 311.6, "ωB97M-V": 312.2, "Hartree–Fock": 319.5, "MP2": 311.7, "CCSD(T)": 313.5, "ZBL": 313.2, "Kr–C": 284.5, "Molière": 391.6}, {"distance_Å": 1.0, "r²SCAN": 198.8, "LDA": 194.6, "PBE0": 198.7, "ωB97M-V": 199.3, "Hartree–Fock": 206.7, "MP2": 198.4, "CCSD(T)": 200.4, "ZBL": 203.7, "Kr–C": 182.1, "Molière": 248.9}, {"distance_Å": 1.1, "r²SCAN": 127.1, "LDA": 123.6, "PBE0": 127.1, "ωB97M-V": 127.9, "Hartree–Fock": 134.7, "MP2": 126.8, "CCSD(T)": 128.7, "ZBL": 135.4, "Kr–C": 118.4, "Molière": 159.8}, {"distance_Å": 1.2, "r²SCAN": 82.31, "LDA": 79.22, "PBE0": 82.3, "ωB97M-V": 82.97, "Hartree–Fock": 89.31, "MP2": 81.92, "CCSD(T)": 83.62, "ZBL": 91.75, "Kr–C": 77.99, "Molière": 103.5}, {"distance_Å": 1.3, "r²SCAN": 53.83, "LDA": 51.15, "PBE0": 53.84, "ωB97M-V": 54.33, "Hartree–Fock": 60.25, "MP2": 53.52, "CCSD(T)": 55.03, "ZBL": 63.28, "Kr–C": 51.87, "Molière": 67.49}, {"distance_Å": 1.4, "r²SCAN": 35.07, "LDA": 32.46, "PBE0": 34.98, "ωB97M-V": 35.28, "Hartree–Fock": 41.07, "MP2": 34.58, "CCSD(T)": 36.02, "ZBL": 44.35, "Kr–C": 34.77, "Molière": 44.27}, {"distance_Å": 1.5, "r²SCAN": 22.54, "LDA": 20.11, "PBE0": 22.48, "ωB97M-V": 22.74, "Hartree–Fock": 28.32, "MP2": 21.97, "CCSD(T)": 23.35, "ZBL": 31.54, "Kr–C": 23.46, "Molière": 29.19}, {"distance_Å": 1.6, "r²SCAN": 14.36, "LDA": 12.1, "PBE0": 14.33, "ωB97M-V": 14.54, "Hartree–Fock": 19.9, "MP2": 13.81, "CCSD(T)": 15.05, "ZBL": 22.74, "Kr–C": 15.91, "Molière": 19.33}, {"distance_Å": 1.8, "r²SCAN": 5.814, "LDA": 3.83, "PBE0": 5.86, "ωB97M-V": 5.96, "Hartree–Fock": 10.73, "MP2": 5.645, "CCSD(T)": 6.355, "ZBL": 12.24, "Kr–C": 7.414, "Molière": 8.575}, {"distance_Å": 2.0, "r²SCAN": 2.81, "LDA": 1.004, "PBE0": 2.842, "ωB97M-V": 2.874, "Hartree–Fock": 6.403, "MP2": 3.042, "CCSD(T)": 3.173, "ZBL": 6.854, "Kr–C": 3.501, "Molière": 3.851}, {"distance_Å": 2.2, "r²SCAN": 1.319, "LDA": 0.116, "PBE0": 1.521, "ωB97M-V": 1.745, "Hartree–Fock": 4.107, "MP2": 2.013, "CCSD(T)": 1.847, "ZBL": 3.958, "Kr–C": 1.671, "Molière": 1.747}, {"distance_Å": 2.4, "r²SCAN": 0.558, "LDA": -0.385, "PBE0": 0.798, "ωB97M-V": 1.047, "Hartree–Fock": 2.56, "MP2": 1.342, "CCSD(T)": 1.167, "ZBL": 2.341, "Kr–C": 0.804, "Molière": 0.799}, {"distance_Å": 2.6, "r²SCAN": 0.224, "LDA": -0.56, "PBE0": 0.481, "ωB97M-V": 0.449, "Hartree–Fock": 1.586, "MP2": 0.522, "CCSD(T)": 0.432, "ZBL": 1.41, "Kr–C": 0.39, "Molière": 0.368}, {"distance_Å": 2.8, "r²SCAN": -0.104, "LDA": -0.747, "PBE0": -0.049, "ωB97M-V": -0.065, "Hartree–Fock": 0.954, "MP2": 0.016, "CCSD(T)": -0.081, "ZBL": 0.861, "Kr–C": 0.19, "Molière": 0.171}, {"distance_Å": 3.0, "r²SCAN": -0.407, "LDA": -0.932, "PBE0": -0.344, "ωB97M-V": -0.337, "Hartree–Fock": 0.524, "MP2": -0.258, "CCSD(T)": -0.356, "ZBL": 0.531, "Kr–C": 0.093, "Molière": 0.079}], "closest_approach": {"about": "The turning point of a head-on collision with that energy in the centre-of-mass frame, by interpolating each method's energies.", "values": [{"energy_eV": 1, "distance_Å": {"r²SCAN": 2.267, "LDA": 2.001, "PBE0": 2.327, "ωB97M-V": 2.415, "Hartree–Fock": 2.783, "MP2": 2.48, "CCSD(T)": 2.445, "ZBL": 2.739, "Kr–C": 2.34, "Molière": 2.342}, "formulas'_errors_in_%_of_r²SCAN's_distance": {"ZBL": 20.8, "Kr–C": 3.2, "Molière": 3.3}, "of_the_methods_but_Hartree–Fock": {"spread_in_%_of_r²SCAN's_distance": 21.1, "against_ZBL": "all stop the atoms closer together"}}, {"energy_eV": 3, "distance_Å": {"r²SCAN": 1.982, "LDA": 1.84, "PBE0": 1.984, "ωB97M-V": 1.986, "Hartree–Fock": 2.334, "MP2": 2.006, "CCSD(T)": 2.019, "ZBL": 2.305, "Kr–C": 2.042, "Molière": 2.063}, "formulas'_errors_in_%_of_r²SCAN's_distance": {"ZBL": 16.3, "Kr–C": 3.0, "Molière": 4.1}, "of_the_methods_but_Hartree–Fock": {"spread_in_%_of_r²SCAN's_distance": 9.0, "against_ZBL": "all stop the atoms closer together"}}, {"energy_eV": 10, "distance_Å": {"r²SCAN": 1.678, "LDA": 1.635, "PBE0": 1.678, "ωB97M-V": 1.682, "Hartree–Fock": 1.826, "MP2": 1.668, "CCSD(T)": 1.692, "ZBL": 1.868, "Kr–C": 1.721, "Molière": 1.762}, "formulas'_errors_in_%_of_r²SCAN's_distance": {"ZBL": 11.4, "Kr–C": 2.6, "Molière": 5.0}, "of_the_methods_but_Hartree–Fock": {"spread_in_%_of_r²SCAN's_distance": 3.4, "against_ZBL": "all stop the atoms closer together"}}, {"energy_eV": 30, "distance_Å": {"r²SCAN": 1.436, "LDA": 1.417, "PBE0": 1.435, "ωB97M-V": 1.437, "Hartree–Fock": 1.484, "MP2": 1.432, "CCSD(T)": 1.442, "ZBL": 1.515, "Kr–C": 1.437, "Molière": 1.493}, "formulas'_errors_in_%_of_r²SCAN's_distance": {"ZBL": 5.5, "Kr–C": 0.1, "Molière": 4.0}, "of_the_methods_but_Hartree–Fock": {"spread_in_%_of_r²SCAN's_distance": 1.8, "against_ZBL": "all stop the atoms closer together"}}, {"energy_eV": 100, "distance_Å": {"r²SCAN": 1.155, "LDA": 1.147, "PBE0": 1.155, "ωB97M-V": 1.157, "Hartree–Fock": 1.172, "MP2": 1.154, "CCSD(T)": 1.158, "ZBL": 1.177, "Kr–C": 1.14, "Molière": 1.208}, "formulas'_errors_in_%_of_r²SCAN's_distance": {"ZBL": 2.0, "Kr–C": -1.3, "Molière": 4.6}, "of_the_methods_but_Hartree–Fock": {"spread_in_%_of_r²SCAN's_distance": 0.9, "against_ZBL": "all stop the atoms closer together"}}, {"energy_eV": 300, "distance_Å": {"r²SCAN": 0.909, "LDA": 0.905, "PBE0": 0.908, "ωB97M-V": 0.909, "Hartree–Fock": 0.914, "MP2": 0.908, "CCSD(T)": 0.91, "ZBL": 0.91, "Kr–C": 0.888, "Molière": 0.958}, "formulas'_errors_in_%_of_r²SCAN's_distance": {"ZBL": 0.1, "Kr–C": -2.2, "Molière": 5.5}, "of_the_methods_but_Hartree–Fock": {"spread_in_%_of_r²SCAN's_distance": 0.5, "against_ZBL": "they disagree on the sign"}}, {"energy_eV": 1000, "distance_Å": {"r²SCAN": 0.651, "LDA": 0.65, "PBE0": 0.651, "ωB97M-V": 0.651, "Hartree–Fock": 0.653, "MP2": 0.651, "CCSD(T)": 0.652, "ZBL": 0.657, "Kr–C": 0.644, "Molière": 0.702}, "formulas'_errors_in_%_of_r²SCAN's_distance": {"ZBL": 0.9, "Kr–C": -1.1, "Molière": 7.8}, "of_the_methods_but_Hartree–Fock": {"spread_in_%_of_r²SCAN's_distance": 0.3, "against_ZBL": "all stop the atoms closer together"}}, {"energy_eV": 3000, "distance_Å": {"r²SCAN": 0.4656, "LDA": 0.465, "PBE0": 0.4655, "ωB97M-V": 0.4656, "Hartree–Fock": 0.4661, "MP2": 0.4658, "CCSD(T)": 0.4659, "ZBL": 0.4653, "Kr–C": 0.4582, "Molière": 0.4911}, "formulas'_errors_in_%_of_r²SCAN's_distance": {"ZBL": -0.1, "Kr–C": -1.6, "Molière": 5.5}, "of_the_methods_but_Hartree–Fock": {"spread_in_%_of_r²SCAN's_distance": 0.2, "against_ZBL": "they disagree on the sign"}}]}, "momentum_transfer_cross_section": {"about": "The classical scattering integral of 1 − cos θ over the impact area, at that energy in the centre-of-mass frame, by our own quadrature. A calculated curve counts only where it's positive, so the pair's attraction is left out. The nuclear stopping is the energy that the moving atom loses to one at rest, integrated over the impact area, and so is that area times half its loss in a head-on collision. It's for the elements' mean masses, and leaves out electronic stopping.", "values": [{"energy_eV": 100, "area_Å²": {"r²SCAN": 4.8, "LDA": 4.75, "PBE0": 4.79, "ωB97M-V": 4.81, "MP2": 4.78, "CCSD(T)": 4.82, "ZBL": 5.07, "Kr–C": 4.71, "Molière": 5.21}, "formulas'_errors_in_%_of_r²SCAN's_area": {"ZBL": 5.6, "Kr–C": -1.9, "Molière": 8.6}, "nuclear_stopping": {"Sr on Mo": {"energy_in_the_laboratory_eV": 191, "eV_Å²": {"r²SCAN": 458.0, "ZBL": 484.0}}, "Mo on Sr": {"energy_in_the_laboratory_eV": 210, "eV_Å²": {"r²SCAN": 502.0, "ZBL": 530.0}}}}, {"energy_eV": 300, "area_Å²": {"r²SCAN": 3.07, "LDA": 3.05, "PBE0": 3.07, "ωB97M-V": 3.07, "MP2": 3.06, "CCSD(T)": 3.08, "ZBL": 3.1, "Kr–C": 2.95, "Molière": 3.38}, "formulas'_errors_in_%_of_r²SCAN's_area": {"ZBL": 0.9, "Kr–C": -4.0, "Molière": 10.3}, "nuclear_stopping": {"Sr on Mo": {"energy_in_the_laboratory_eV": 574, "eV_Å²": {"r²SCAN": 879.0, "ZBL": 886.0}}, "Mo on Sr": {"energy_in_the_laboratory_eV": 629, "eV_Å²": {"r²SCAN": 962.0, "ZBL": 971.0}}}}, {"energy_eV": 1000, "area_Å²": {"r²SCAN": 1.67, "LDA": 1.66, "PBE0": 1.67, "ωB97M-V": 1.67, "MP2": 1.67, "CCSD(T)": 1.67, "ZBL": 1.68, "Kr–C": 1.61, "Molière": 1.91}, "formulas'_errors_in_%_of_r²SCAN's_area": {"ZBL": 0.3, "Kr–C": -3.7, "Molière": 14.0}, "nuclear_stopping": {"Sr on Mo": {"energy_in_the_laboratory_eV": 1913, "eV_Å²": {"r²SCAN": 1600.0, "ZBL": 1600.0}}, "Mo on Sr": {"energy_in_the_laboratory_eV": 2095, "eV_Å²": {"r²SCAN": 1750.0, "ZBL": 1750.0}}}}, {"energy_eV": 3000, "area_Å²": {"r²SCAN": 0.866, "LDA": 0.864, "PBE0": 0.865, "ωB97M-V": 0.866, "MP2": 0.866, "CCSD(T)": 0.866, "ZBL": 0.876, "Kr–C": 0.847, "Molière": 0.995}, "formulas'_errors_in_%_of_r²SCAN's_area": {"ZBL": 1.2, "Kr–C": -2.1, "Molière": 15.0}, "nuclear_stopping": {"Sr on Mo": {"energy_in_the_laboratory_eV": 5740, "eV_Å²": {"r²SCAN": 2480.0, "ZBL": 2510.0}}, "Mo on Sr": {"energy_in_the_laboratory_eV": 6285, "eV_Å²": {"r²SCAN": 2720.0, "ZBL": 2750.0}}}}]}, "electronic_states": {"about": "In r²SCAN. The screening is the energy as a share of the bare nuclei's repulsion. The spin is the excess of electrons with one spin over those with the other, or 2S. Where S² is well over S(S + 1), the determinant mixes several spin states, and its spin needn't be the true ground state's. Other methods' spins are given where their lowest configuration's differs. A dipole is positive if the second atom's end is. The next configuration's energy is over the lowest's, and is given only where one that was run lies within 1 eV. It has to differ in its numbers of σ, π, δ or φ electrons, or of doubly filled orbitals.", "values": [{"distance_Å": 0.3, "screening": 0.128, "electrons": "30 σ, 36 π, 12 δ, 2 φ", "spin": 0, "S²": 1.0, "highest_filled_level_eV": -4.24, "dipole_D": -1.67, "spin_in_other_methods": {"LDA": 2, "PBE0": 2, "Hartree–Fock": 2}, "next_configuration_eV": 0.84, "starts_tried": 14}, {"distance_Å": 0.35, "screening": 0.1, "electrons": "30 σ, 36 π, 12 δ, 2 φ", "spin": 0, "S²": 1.0, "highest_filled_level_eV": -0.43, "dipole_D": -1.91, "spin_in_other_methods": {"Hartree–Fock": 2}, "next_configuration_eV": 0.71, "starts_tried": 19}, {"distance_Å": 0.4, "screening": 0.081, "electrons": "31 σ, 36 π, 12 δ, 1 φ", "spin": 2, "S²": 2.0, "highest_filled_level_eV": -1.25, "dipole_D": 3.32, "next_configuration_eV": 0.63, "starts_tried": 12}, {"distance_Å": 0.45, "screening": 0.0653, "electrons": "32 σ, 36 π, 12 δ", "spin": 0, "S²": 0.0, "highest_filled_level_eV": -5.5, "dipole_D": -0.83, "starts_tried": 7}, {"distance_Å": 0.5, "screening": 0.0518, "electrons": "32 σ, 36 π, 12 δ", "spin": 0, "S²": 0.0, "highest_filled_level_eV": -6.11, "dipole_D": -0.79, "starts_tried": 6}, {"distance_Å": 0.6, "screening": 0.0342, "electrons": "32 σ, 36 π, 12 δ", "spin": 0, "S²": 0.0, "highest_filled_level_eV": -5.87, "dipole_D": -0.78, "starts_tried": 5}, {"distance_Å": 0.7, "screening": 0.0239, "electrons": "32 σ, 36 π, 12 δ", "spin": 0, "S²": 0.0, "highest_filled_level_eV": -6.01, "dipole_D": -0.99, "starts_tried": 5}, {"distance_Å": 0.8, "screening": 0.0171, "electrons": "32 σ, 36 π, 12 δ", "spin": 0, "S²": 0.0, "highest_filled_level_eV": -5.56, "dipole_D": -0.69, "starts_tried": 8}, {"distance_Å": 0.9, "screening": 0.0122, "electrons": "32 σ, 36 π, 12 δ", "spin": 0, "S²": 0.0, "highest_filled_level_eV": -5.79, "dipole_D": 0.08, "starts_tried": 9}, {"distance_Å": 1.0, "screening": 0.00865, "electrons": "33 σ, 35 π, 12 δ", "spin": 2, "S²": 2.01, "highest_filled_level_eV": -4.85, "dipole_D": -0.2, "spin_in_other_methods": {"Hartree–Fock": 0, "MP2": 0, "CCSD(T)": 0}, "next_configuration_eV": 0.24, "starts_tried": 16}, {"distance_Å": 1.1, "screening": 0.00608, "electrons": "34 σ, 34 π, 12 δ", "spin": 2, "S²": 2.01, "highest_filled_level_eV": -5.37, "dipole_D": -0.08, "starts_tried": 15}, {"distance_Å": 1.2, "screening": 0.0043, "electrons": "34 σ, 34 π, 12 δ", "spin": 2, "S²": 2.01, "highest_filled_level_eV": -4.42, "dipole_D": 0.05, "next_configuration_eV": 0.51, "starts_tried": 19}, {"distance_Å": 1.3, "screening": 0.00305, "electrons": "34 σ, 35 π, 11 δ", "spin": 2, "S²": 2.01, "highest_filled_level_eV": -3.92, "dipole_D": 0.08, "next_configuration_eV": 0.21, "starts_tried": 20}, {"distance_Å": 1.4, "screening": 0.00214, "electrons": "34 σ, 36 π, 10 δ", "spin": 0, "S²": 1.0, "highest_filled_level_eV": -4.05, "dipole_D": -0.15, "spin_in_other_methods": {"LDA": 2, "PBE0": 2, "Hartree–Fock": 2, "MP2": 2, "CCSD(T)": 2}, "next_configuration_eV": 0.08, "starts_tried": 19}, {"distance_Å": 1.5, "screening": 0.00147, "electrons": "34 σ, 36 π, 10 δ", "spin": 0, "S²": 1.0, "highest_filled_level_eV": -3.77, "dipole_D": -0.67, "spin_in_other_methods": {"LDA": 2, "PBE0": 2, "Hartree–Fock": 2, "MP2": 2, "CCSD(T)": 2}, "next_configuration_eV": 0.45, "starts_tried": 17}, {"distance_Å": 1.6, "screening": 0.001, "electrons": "34 σ, 36 π, 10 δ", "spin": 0, "S²": 1.0, "highest_filled_level_eV": -3.56, "dipole_D": -1.26, "spin_in_other_methods": {"LDA": 2, "PBE0": 2, "Hartree–Fock": 2, "MP2": 2, "CCSD(T)": 2}, "next_configuration_eV": 0.7, "starts_tried": 19}, {"distance_Å": 1.8, "screening": 0.000455, "electrons": "34 σ, 36 π, 10 δ", "spin": 0, "S²": 1.01, "highest_filled_level_eV": -3.33, "dipole_D": -2.55, "spin_in_other_methods": {"LDA": 2, "PBE0": 2, "Hartree–Fock": 4, "CCSD(T)": 2}, "next_configuration_eV": 0.73, "starts_tried": 24}, {"distance_Å": 2.0, "screening": 0.000245, "electrons": "34 σ, 36 π, 10 δ", "spin": 2, "S²": 2.19, "highest_filled_level_eV": -3.06, "dipole_D": -2.97, "spin_in_other_methods": {"Hartree–Fock": 4}, "next_configuration_eV": 0.07, "starts_tried": 31}, {"distance_Å": 2.2, "screening": 0.000126, "electrons": "35 σ, 35 π, 10 δ", "spin": 4, "S²": 6.32, "highest_filled_level_eV": -3.36, "dipole_D": -3.62, "spin_in_other_methods": {"Hartree–Fock": 6}, "next_configuration_eV": 0.4, "starts_tried": 23}, {"distance_Å": 2.4, "screening": 5.83e-05, "electrons": "35 σ, 35 π, 10 δ", "spin": 4, "S²": 6.5, "highest_filled_level_eV": -2.99, "dipole_D": -2.61, "spin_in_other_methods": {"Hartree–Fock": 6, "MP2": 6}, "next_configuration_eV": 0.37, "starts_tried": 24}, {"distance_Å": 2.6, "screening": 2.53e-05, "electrons": "35 σ, 35 π, 10 δ", "spin": 4, "S²": 6.65, "highest_filled_level_eV": -2.57, "dipole_D": -2.65, "spin_in_other_methods": {"Hartree–Fock": 6, "MP2": 6, "CCSD(T)": 6}, "next_configuration_eV": 0.19, "starts_tried": 21}, {"distance_Å": 2.8, "screening": -1.26e-05, "electrons": "36 σ, 34 π, 10 δ", "spin": 6, "S²": 12.03, "highest_filled_level_eV": -3.19, "dipole_D": -0.6, "next_configuration_eV": 0.23, "starts_tried": 22}, {"distance_Å": 3.0, "screening": -5.31e-05, "electrons": "36 σ, 34 π, 10 δ", "spin": 6, "S²": 12.03, "highest_filled_level_eV": -3.24, "dipole_D": -0.79, "next_configuration_eV": 0.57, "starts_tried": 21}]}, "convergence_with_the_basis": [{"distance_Å": 0.45, "r²SCAN_eV": {"double_zeta": 3353.3, "triple_zeta": 3336.0, "quadruple_zeta": 3333.4}, "triple_over_quadruple_in_%": 0.1}, {"distance_Å": 0.9, "r²SCAN_eV": {"double_zeta": 312.9, "triple_zeta": 311.8, "quadruple_zeta": 310.5}, "triple_over_quadruple_in_%": 0.4}, {"distance_Å": 1.4, "r²SCAN_eV": {"double_zeta": 35.61, "triple_zeta": 35.07, "quadruple_zeta": 34.86}, "triple_over_quadruple_in_%": 0.6}, {"distance_Å": 2.0, "r²SCAN_eV": {"double_zeta": 2.893, "triple_zeta": 2.81, "quadruple_zeta": 2.772}, "triple_over_quadruple_in_%": 1.4}], "against_VASP": {"about": "How close VASP's PAW files can come. These are other runs than those above: r²SCAN without spin and with Fermi smearing of 0.3 eV, for the pair and its atoms, so that both codes treat spin and occupations alike. The values are free energies. VASP had its PBE-made files, a cubic box of 11 Å and the stated cutoff. Its error is against PySCF with all electrons, and includes those of its frozen cores, its overlapping spheres, its cutoff and its box, and that of PySCF's basis. The box's reached 3.5% in tests with Cs, at 3 eV. VASP's error is given as a percentage only where the all-electron repulsion is over 3 eV. A null is a run that didn't converge or finish, as VASP's may not where its spheres overlap far.", "values": [{"distance_Å": 1.0, "all_electrons_eV": 194.8, "VASP_eV": {"Sr_sv and Mo at 400 eV": 120.3, "Sr_sv and Mo_pv at 400 eV": 193.8, "Sr_sv_GW and Mo_sv_GW at 900 eV": 201.6}, "error_in_%": {"Sr_sv and Mo at 400 eV": -38.2, "Sr_sv and Mo_pv at 400 eV": -0.5, "Sr_sv_GW and Mo_sv_GW at 900 eV": 3.5}}, {"distance_Å": 1.1, "all_electrons_eV": 123.4, "VASP_eV": {"Sr_sv and Mo at 400 eV": 81.87, "Sr_sv and Mo_pv at 400 eV": 133.3, "Sr_sv_GW and Mo_sv_GW at 900 eV": 132.7}, "error_in_%": {"Sr_sv and Mo at 400 eV": -33.7, "Sr_sv and Mo_pv at 400 eV": 8.0, "Sr_sv_GW and Mo_sv_GW at 900 eV": 7.5}}, {"distance_Å": 1.2, "all_electrons_eV": 78.51, "VASP_eV": {"Sr_sv and Mo at 400 eV": 58.26, "Sr_sv and Mo_pv at 400 eV": 90.52, "Sr_sv_GW and Mo_sv_GW at 900 eV": 85.96}, "error_in_%": {"Sr_sv and Mo at 400 eV": -25.8, "Sr_sv and Mo_pv at 400 eV": 15.3, "Sr_sv_GW and Mo_sv_GW at 900 eV": 9.5}}, {"distance_Å": 1.3, "all_electrons_eV": 49.85, "VASP_eV": {"Sr_sv and Mo at 400 eV": 42.85, "Sr_sv and Mo_pv at 400 eV": 59.69, "Sr_sv_GW and Mo_sv_GW at 900 eV": 54.55}, "error_in_%": {"Sr_sv and Mo at 400 eV": -14.0, "Sr_sv and Mo_pv at 400 eV": 19.7, "Sr_sv_GW and Mo_sv_GW at 900 eV": 9.4}}, {"distance_Å": 1.4, "all_electrons_eV": 31.16, "VASP_eV": {"Sr_sv and Mo at 400 eV": 30.32, "Sr_sv and Mo_pv at 400 eV": 37.73, "Sr_sv_GW and Mo_sv_GW at 900 eV": 33.49}, "error_in_%": {"Sr_sv and Mo at 400 eV": -2.7, "Sr_sv and Mo_pv at 400 eV": 21.1, "Sr_sv_GW and Mo_sv_GW at 900 eV": 7.5}}, {"distance_Å": 1.5, "all_electrons_eV": 18.86, "VASP_eV": {"Sr_sv and Mo at 400 eV": 19.89, "Sr_sv and Mo_pv at 400 eV": 22.65, "Sr_sv_GW and Mo_sv_GW at 900 eV": 19.71}, "error_in_%": {"Sr_sv and Mo at 400 eV": 5.5, "Sr_sv and Mo_pv at 400 eV": 20.1, "Sr_sv_GW and Mo_sv_GW at 900 eV": 4.5}}, {"distance_Å": 1.6, "all_electrons_eV": 10.78, "VASP_eV": {"Sr_sv and Mo at 400 eV": 12.04, "Sr_sv and Mo_pv at 400 eV": 12.75, "Sr_sv_GW and Mo_sv_GW at 900 eV": 10.98}, "error_in_%": {"Sr_sv and Mo at 400 eV": 11.7, "Sr_sv and Mo_pv at 400 eV": 18.3, "Sr_sv_GW and Mo_sv_GW at 900 eV": 1.9}}, {"distance_Å": 1.8, "all_electrons_eV": 2.275, "VASP_eV": {"Sr_sv and Mo at 400 eV": 3.036, "Sr_sv and Mo_pv at 400 eV": 2.813, "Sr_sv_GW and Mo_sv_GW at 900 eV": 2.283}}, {"distance_Å": 2.0, "all_electrons_eV": -0.837, "VASP_eV": {"Sr_sv and Mo at 400 eV": -0.482, "Sr_sv and Mo_pv at 400 eV": -0.6, "Sr_sv_GW and Mo_sv_GW at 900 eV": -0.822}}, {"distance_Å": 2.2, "all_electrons_eV": -1.766, "VASP_eV": {"Sr_sv and Mo at 400 eV": -1.646, "Sr_sv and Mo_pv at 400 eV": -1.658, "Sr_sv_GW and Mo_sv_GW at 900 eV": -1.767}}]}, "notes_on_the_results": {"doubts": ["At 2, 2.2, 2.4 Å a coupled-cluster amplitude is over 0.25, so one determinant describes the pair poorly, and MP2 and CCSD(T) are less sure there.", "At 0.35 Å the outermost electron's level is bound by under 1 eV, if at all, so the basis may hold it too tightly."]}, "run_times": ["a free atom's levels in PySCF, in r²SCAN and then Hartree–Fock, to choose its frozen core, 2 runs (1 atoms): 3 to 10 s each on 16 vCPUs (AMD EPYC).", "all-electron runs of a free atom in PySCF: a search of its configurations in r²SCAN, and then LDA, PBE0, ωB97M-V, Hartree–Fock, MP2 and CCSD(T), 2 runs (1 atoms): 43 to 209 s each on 16 vCPUs (AMD EPYC).", "all-electron runs of the pair at each distance in PySCF: a search of its configurations in r²SCAN, and then LDA, PBE0, ωB97M-V, Hartree–Fock, MP2 and CCSD(T) (2 atoms): 10,809 s on 32 vCPUs (AMD EPYC).", "a search of the pair's configurations, in all-electron Hartree–Fock in PySCF (2 atoms): 3,812 s on 16 vCPUs (AMD EPYC).", "all-electron runs of a free atom in PySCF, from each high-spin filling of its s and d orbitals: r²SCAN, LDA, PBE0, ωB97M-V, Hartree–Fock, MP2 and CCSD(T) (1 atoms): 227 s on 16 vCPUs (AMD EPYC).", "all-electron r²SCAN single points without spin in PySCF, of the pair and its atoms (2 atoms): 186 s on 16 vCPUs (AMD EPYC)."]}